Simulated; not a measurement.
{"formula": "Cs3PbPu2O9", "space_group": "Cm", "property": "band gap", "method": {"name": "HSE06, without phonons or spin–orbit coupling", "program": "dft", "known_error": "We have no test on such magnets, and in our tests on four magnetic dioxides of actinides HSE06 missed the measured gap by 0.3 eV on average."}, "notes": ["The least direct gap is taken within one spin.", "HSE06's band edges were sought on its k-mesh, at points where the ground state's bands lie at or near their edges, and where its own levels pointed to a narrower gap. So a place that symmetry doesn't fix is usually taken from those bands, and is only rough.", "Spin–orbit coupling, which is left out, splits a partly filled f shell, and may change this gap markedly.", "Coordinates of k are in the reciprocal axes of the conventional cell.", "The remaining notes are on the crystal's structure and ground state.", "A partly filled 5f shell has several states in r²SCAN, and a calculation can end in one that is up to 0.1 eV per atom above the lowest, with another gap and another ranking of the magnetic orders. An order of the 5f electrons can distort a crystal far more here than it really does: in our tests it strained a cubic one by 3.5%.", "r²SCAN puts the filled 5f levels of plutonium too high and the empty ones too low, so the real gap may be much wider than r²SCAN's, as it was by 1.5 to 2 eV in our tests of three dioxides.", "r²SCAN can choose the wrong magnetic order, or give one to a crystal that really has none."], "caution": "The crystal's structure or ground state is in some doubt; see the notes after the results.", "values": {"band_gap_eV": 2.09, "gap_type": "indirect", "valence_top_at": "near k = (0, 0.44, 0)", "conduction_bottom_at": "near k = (0.02, 0.54, 0.5)", "least_direct_gap_eV": 2.15, "least_direct_gap_at": "near k = (0, 0.44, 0)", "band_gap_with_spin_orbit_eV": null}, "structure": {"cell": {"a": 11.282, "b": 6.35, "c": 7.838, "beta": 90.68}, "sites": [["Cs", "2a", 0, 0, 0], ["Cs", "2a", 0.327, 0, 0.3075], ["Cs", "2a", 0.6558, 0, 0.6461], ["Pb", "2a", 0.6852, 0, 0.135], ["Pu", "2a", 0.3192, 0, 0.8088], ["Pu", "2a", 0.9811, 0, 0.5002], ["O", "2a", 0.1771, 0, 0.678], ["O", "2a", 0.4582, 0, 0.93], ["O", "2a", 0.8366, 0, 0.3286], ["O", "4b", 0.0548, 0.2065, 0.3688], ["O", "4b", 0.2537, 0.2387, 0.9638], ["O", "4b", 0.4095, 0.2783, 0.6397]], "relaxed_in": "r²SCAN", "starting_structure": "a calculated one from the Alexandria database"}, "ground_state": {"method": "r²SCAN", "program": "dft", "energy_above_hull_meV_per_atom": 47, "band_gap_eV": 0.89, "band_gap_with_spin_orbit_eV": 0.66, "magnetic_order": "ferrimagnetic", "kind_of_order_is_decided_in_this_method": false}, "notes_on_the_results": {"notes": ["Both edges belong to the majority spin.", "HSE06 with spin–orbit coupling isn't set up here for magnets. The change that the coupling makes in r²SCAN would leave a gap of 1.86 eV, but what it does to this partly filled shell there needn't hold in HSE06.", "The remaining notes are on the crystal's structure and ground state.", "The crystal's relaxation began in space group P-3m1 with 15 atoms in the primitive cell, and didn't keep that symmetry.", "The ground state's moments on plutonium are the spins alone, without the orbital moments that spin–orbit coupling brings. The real moments on plutonium, and their order, may be quite different, or they may vanish.", "The magnetic order is undecided, since the states that were compared may fill their orbitals differently."]}, "run_times": {"this_property": ["HSE06 single point with band energies, 2 runs (15 atoms, 36 k-points, bands at 6 k-points, spin-polarised): 6.2 to 14 min each on 16 vCPUs (Intel Xeon).", "PBEsol+U single point, 2 runs (15 atoms, 16 k-points, spin-polarised): 29 to 34 s each on 4 vCPUs (Intel Xeon).", "PBEsol+U search for the lowest filling of the orbitals (15 atoms, 16 k-points, spin-polarised, light settings): 70 s on 4 vCPUs (Intel Xeon).", "Together these used 5.6 vCPU-hours."]}}